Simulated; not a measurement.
{"formula": "Mg2CdZn2S5", "space_group": "I-4m2", "property": "Raman spectrum", "method": {"name": "harmonic modes at Γ, from force constants, Born charges and Raman tensors by perturbation theory in r²SCAN, with Placzek's formula for a powder's areas at 532 nm and 300 K, off resonance", "program": "The DFT code, with our own scripts for the modes, their symmetries and their areas", "known_error": "In our tests on 40 insulators, half of 110 measured Raman lines were met within 1.4%, and nine in ten within 7%; the line of largest area was the one that is measured strongest in 8 of 10 crystals (whose spectra we took from memory), and no efficiency was set against a measured one."}, "notes": ["Strongest means of largest area. Widths aren't calculated, and a narrow line may stand taller.", "Only a few kinds of bond are examined in naming a mode's motion, so it may also stretch others.", "Polar modes are given at their transverse frequencies, with only the Raman area that is scattered within about 15 cm⁻¹ of those. Their longitudinal and oblique waves scatter at other frequencies, and are left out of the lines, the total and the shares.", "Stability away from Γ wasn't calculated.", "The remaining notes are on the crystal's structure and ground state.", "The gap in r²SCAN is typically 20 to 30% too narrow, by our tests."], "caution": "Some of these results are doubtful; see the notes after them.", "structure": {"cell": {"a": 3.943, "c": 28.148}, "sites": [["Mg", "4e", 0, 0, 0.3931], ["Cd", "2a", 0, 0, 0], ["Zn", "4e", 0, 0, 0.2041], ["S", "2c", 0, 0.5, 0.25], ["S", "4f", 0, 0.5, 0.0562], ["S", "4f", 0, 0.5, 0.6581]], "relaxed_in": "r²SCAN", "starting_structure": "a calculated one, made by putting other elements into a structure from the Materials Project or the Crystallography Open Database and relaxing it with the learned potential PET-OMat"}, "values": {"lines_allowed_by_symmetry": 18, "strongest_line_cm-1": 90, "strongest_line_percent_of_area": 59, "strongest_line_efficiency_1e-9_per_cm_per_sr": 87, "total_efficiency_1e-9_per_cm_per_sr": 150, "lines": [{"frequency_cm-1": 48, "symmetry": "E", "area_percent_of_strongest": null, "kinetic_energy_and_motion": "Cd 55%, Zn 25%, S 20%"}, {"frequency_cm-1": 76, "symmetry": "E", "area_percent_of_strongest": 3, "kinetic_energy_and_motion": "Zn 39%, S 38%, Mg 23%"}, {"frequency_cm-1": 90, "symmetry": "E", "area_percent_of_strongest": 100, "kinetic_energy_and_motion": "S 36%, Zn 36%, Mg 25%"}, {"frequency_cm-1": 99, "symmetry": "B2", "area_percent_of_strongest": "<1", "kinetic_energy_and_motion": "Cd 44%, Zn 34%, S 22%"}, {"frequency_cm-1": 106, "symmetry": "E", "area_percent_of_strongest": 10, "kinetic_energy_and_motion": "S 37%, Mg 34%, Zn 27%"}, {"frequency_cm-1": 132, "symmetry": "A1", "area_percent_of_strongest": 2, "kinetic_energy_and_motion": "Zn 48%, S 36%, Mg 16%"}, {"frequency_cm-1": 215, "symmetry": "B2", "area_percent_of_strongest": 3, "kinetic_energy_and_motion": "S 43%, Cd 23%, Mg 18%"}, {"frequency_cm-1": 218, "symmetry": "A1", "area_percent_of_strongest": 17, "kinetic_energy_and_motion": "Zn 43%, S 33%, Mg 24%"}, {"frequency_cm-1": 248, "symmetry": "E", "area_percent_of_strongest": "<1", "kinetic_energy_and_motion": "S 84%"}, {"frequency_cm-1": 262, "symmetry": "E", "area_percent_of_strongest": "<1", "kinetic_energy_and_motion": "S 73%, Zn 27%; stretches Zn–S"}, {"frequency_cm-1": 290, "symmetry": "E", "area_percent_of_strongest": 5, "kinetic_energy_and_motion": "S 81%, Zn 17%; stretches Zn–S"}, {"frequency_cm-1": 294, "symmetry": "B2", "area_percent_of_strongest": "<1", "kinetic_energy_and_motion": "S 78%; stretches Zn–S"}, {"frequency_cm-1": 308, "symmetry": "A1", "area_percent_of_strongest": 11, "kinetic_energy_and_motion": "S 91%"}, {"frequency_cm-1": 313, "symmetry": "B2", "area_percent_of_strongest": "<1", "kinetic_energy_and_motion": "S 82%"}, {"frequency_cm-1": 345, "symmetry": "E", "area_percent_of_strongest": "<1", "kinetic_energy_and_motion": "Mg 55%, S 45%; stretches Mg–S"}, {"frequency_cm-1": 347, "symmetry": "E", "area_percent_of_strongest": 1, "kinetic_energy_and_motion": "Mg 51%, S 49%; stretches Mg–S"}, {"frequency_cm-1": 368, "symmetry": "B2", "area_percent_of_strongest": "<1", "kinetic_energy_and_motion": "Mg 58%, S 40%; stretches Mg–S"}, {"frequency_cm-1": 416, "symmetry": "A1", "area_percent_of_strongest": 14, "kinetic_energy_and_motion": "Mg 60%, S 39%; stretches Mg–S"}], "optical_modes_by_where_symmetry_allows_them": {"Raman": "4A1", "Raman and infrared": "5B2 + 9E"}, "mean_electronic_permittivity": 4.7}, "ground_state": {"method": "r²SCAN", "program": "dft", "energy_above_hull_meV_per_atom": 26, "magnetic_order": "none"}, "notes_on_the_results": {"notes": ["Its lines under 50 cm⁻¹ aren't counted among the strongest, in the shares or in the efficiencies. They lie close to the laser's own line, and their areas go nearly as the inverse square of an unsure frequency. As calculated, and in percent of the strongest line above 50 cm⁻¹, the area is 49 at 48 cm⁻¹.", "With a least direct gap of only 2.81 eV in r²SCAN, the Raman strengths are rough, and in our test a gap of 1.2 eV gave ZnO the wrong strongest line. They grow fast as a gap narrows, so any error in the gap shows in them, and a laser of 2.33 eV that is near the real gap, or above it, gives other strengths, by resonance."]}, "run_times": {"this_property": ["r²SCAN DFPT Γ-point phonons, permittivity and Born charges with their ground state (10 atoms, 81 k-points, further k-points of its own for the field's response): 95 s on 4 vCPUs (Intel Xeon Platinum 8488C).", "r²SCAN DFPT Raman tensors and χ⁽²⁾ with their ground state (10 atoms, 49 k-points, 200-point k-mesh for the density and further k-points of its own for the field's response): 1.7 min on 16 vCPUs (AMD EPYC).", "Together these used 34 vCPU-minutes."]}}